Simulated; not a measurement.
{"formula": "BaZn2Ge2", "space_group": "I4/mmm", "property": "Bader charges", "method": {"name": "r²SCAN, with Bader's analysis of the density", "program": "our DFT code", "known_error": "In our tests on over 100 crystals, our DFT code's and VASP's mean charges of an element differed by 0.01 e in the median, and by about 0.3 e at most, in perchlorates, where our DFT code's match a calculation with all the electrons."}, "notes": ["A Bader charge is not an oxidation state: in a salt it's usually smaller, and in an alloy it also counts how the atoms share the space.", "Our own script averages the atoms' charges, and gives any maximum of the density on a bond between two like atoms of a non-metal or metalloid to those atoms.", "Electrons between the atoms, as in an electride, count as an atom's unless the density has a maximum there."], "caution": "The crystal's structure or ground state is in some doubt; see the notes after the results.", "structure": {"cell": {"a": 4.547, "c": 10.449}, "sites": [["Ba", "2a", 0, 0, 0], ["Zn", "4d", 0, 0.5, 0.25], ["Ge", "4e", 0, 0, 0.3763]], "relaxed_in": "r²SCAN", "starting_structure": "a calculated one from the Materials Project"}, "values": {"mean_charges_e": {"Ba": 1.24, "Zn": 0.13, "Ge": -0.75}, "mean_basin_volumes_Å3": {"Ba": 25.5, "Zn": 17.0, "Ge": 24.3}}, "ground_state": {"method": "r²SCAN", "program": "our DFT code", "energy_above_hull_meV_per_atom": 0, "magnetic_order": "none"}, "notes_on_the_results": {"notes": ["The remaining notes are on the crystal's structure and ground state.", "Learned potentials relaxed some other structures of this formula and put them higher, and DFT didn't calculate them, so one may still be lower."]}, "run_times": {"this_property": ["Our DFT code, r²SCAN single point with Bader charges (5 atoms, 864 k-points): 11 s on 4 vCPUs (AMD EPYC)."]}}